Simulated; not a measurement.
{"formula": "CH6O8P2Pu", "space_group": "P2_1/c", "property": "refractive index and optical absorption", "method": {"name": "r²SCAN+rVV10 by independent particles, moved to HSE06's gap, without excitons, local fields, phonons or spin–orbit coupling", "program": "dft", "known_error": "We have no test on magnets, and in our tests on 54 other crystals with direct gaps over 1.2 eV, it missed the refractive index measured below the gap by 3% on average."}, "notes": ["Spin–orbit coupling, which is left out, splits a partly filled f shell, and may change the gap and this spectrum markedly.", "The onsets share the error of HSE06's gap. We have no test on such magnets, and in our tests on four magnetic dioxides of actinides HSE06 missed the measured gap by 0.3 eV on average.", "Coordinates of k are in the reciprocal axes of the conventional cell.", "The remaining notes are on the crystal's structure and ground state.", "A partly filled 5f shell has several states in r²SCAN, and a calculation can end in one that is up to 0.1 eV per atom above the lowest, with another gap and another ranking of the magnetic orders.", "r²SCAN puts the filled 5f levels of plutonium too high and the empty ones too low, so the real gap may be much wider than r²SCAN's, as it was by 1.5 to 2 eV in our tests of three dioxides.", "r²SCAN+rVV10 can choose the wrong magnetic order, or give one to a crystal that really has none."], "caution": "Some of these results are doubtful; see the notes after them.", "values": {"refractive_index_at_long_wavelengths": 1.76, "electronic_permittivity": 3.11, "refractive_index_at_589_nm": 1.8, "refractive_index_at_589_nm_by_polarisation": {"along b": 1.78, "at 37° from a": 1.8, "at 51° from c": 1.81}, "birefringence_at_long_wavelengths": 0.026, "birefringence_at_589_nm": 0.033, "abbe_number": 28, "onset_of_direct_absorption_at_1_per_μm_eV": 3.36, "onset_above_band_gap_eV": 0.05, "onset_of_direct_absorption_at_10_per_μm_eV": 4.54, "direct_absorption_at_589_nm_per_μm": 0, "efficiency_of_an_ideal_solar_cell_0.5_μm_thick_by_direct_absorption_percent": 1.9}, "structure": {"cell": {"a": 5.131, "b": 8.198, "c": 17.078, "beta": 104.67}, "sites": [["Pu", "4e", 0.2275, 0.169, 0.3709], ["H", "4e", 0.0775, -0.019, 0.8434], ["H", "4e", 0.2003, -0.0175, 0.9382], ["H", "4e", 0.2205, 0.7253, 0.5198], ["H", "4e", 0.3038, 0.5721, 0.5694], ["H", "4e", 0.3404, 0.1433, 0.1576], ["H", "4e", 0.396, 0.7234, 0.3817], ["C", "4e", 0.4445, 0.2543, 0.1477], ["P", "4e", 0.224, 0.1123, 0.578], ["P", "4e", 0.3924, 0.6616, 0.7551], ["O", "4e", 0.0235, 0.5718, 0.8915], ["O", "4e", 0.0777, 0.0392, 0.8929], ["O", "4e", 0.1626, 0.7202, 0.2177], ["O", "4e", 0.1441, 0.296, 0.9973], ["O", "4e", 0.2814, 0.4933, 0.7682], ["O", "4e", 0.3609, 0.6411, 0.5306], ["O", "4e", 0.3875, 0.5415, 0.0718], ["O", "4e", 0.4085, 0.1485, 0.7976]], "relaxed_in": "r²SCAN+rVV10", "starting_structure": "a measured one from the Crystallography Open Database"}, "ground_state": {"method": "r²SCAN+rVV10", "program": "dft", "energy_above_hull_meV_per_atom": 68, "magnetic_order": "ferromagnetic", "kind_of_order_is_decided_in_this_method": false}, "notes_on_the_results": {"notes": ["Every transition is moved up by 1.75 eV, which makes the least direct gap 3.32 eV, as in HSE06. That is also its band gap, to within 0.02 eV.", "The transition across r²SCAN+rVV10's least direct gap, at a point near k = (0.33, 0.01, −0.77), is forbidden or nearly so: its Kane energy 2|p|²/m is under 0.01 eV. No transition at that point up to 3.0 eV higher has a mean Kane energy of 1 eV.", "The polarisations' onsets lie close together: their spread, from where one reaches 1 per μm to where all do, is 0.07 eV.", "Up to 10 eV, the mean ε₂, smoothed by 0.1 eV, has peaks of 0.52 at 3.7 eV, 1.1 at 5.4 eV and 1.0 at 6.2 eV.", "The shift exceeds the gap that it corrects, so the strength of the absorption near the edge is uncertain. Where that absorption is strong, the index is uncertain too, even at long wavelengths. In a magnet one shift for all transitions is crude, and those within an ion's own shell, which colour many such crystals, are missing. With Pu, spin–orbit coupling could lower the edge by anything from almost nothing to about 1.2 eV, and no value from this spectrum is corrected for that. If p, d or f levels of Pu form a band edge, spin–orbit coupling mixes them, which can brighten a weak or forbidden transition, though not one that parity forbids. r²SCAN+rVV10 misplaces the f levels of Pu, so the transitions from or to them are unreliable.", "The remaining notes are on the crystal's structure and ground state.", "The ground state's moments on plutonium are the spins alone, without the orbital moments that spin–orbit coupling brings. The real moments on plutonium, and their order, may be quite different, or they may vanish.", "The magnetic order is undecided, since the lowest states are too close to rank with confidence."]}, "run_times": {"this_property": ["HSE06 single point with band energies, 2 runs (72 atoms, 18 k-points, bands at 9 k-points, spin-polarised): 31 to 36 min each on 32 vCPUs (AMD EPYC).", "PBEsol+U single point, 2 runs (72 atoms, 6 k-points, spin-polarised): 44 s to 3.0 min each on 4 vCPUs (AMD EPYC).", "PBEsol+U search for the lowest filling of the orbitals (72 atoms, 6 k-points, spin-polarised, light settings): 2.7 min on 16 vCPUs (AMD EPYC).", "r²SCAN+rVV10 single point with independent-particle optics, 2 runs (72 atoms, 64 k-points, spin-polarised): 6.0 min (1 k-point for the optics, 141 empty bands) and 43 min (219 empty bands, k·p interpolation between the k-points) on 16 vCPUs (AMD EPYC).", "Together these used 50 vCPU-hours."]}}